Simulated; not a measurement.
{"formula": "YIrH3", "space_group": "Cmcm", "property": "Mössbauer parameters", "of": {"nucleus": "193Ir"}, "method": {"name": "r²SCAN", "program": "dft", "known_error": "These runs use's own PAW data, which differ from the ground state's."}, "notes": ["Spin–orbit coupling is left out, which can move the gradients at and beside Ir. In our tests it moved some heavy elements' by next to nothing, and Bi's in Bi₂Se₃ by over half.", "The line was fitted to shifts from −2.26 to +0.26 mm/s, so one outside that range may be further off."], "structure": {"cell": {"a": 3.84, "b": 11.342, "c": 4.647}, "sites": [["Y", "4c", 0, 0.1254, 0.25], ["Ir", "4c", 0, 0.4168, 0.25], ["H", "4c", 0, 0.9159, 0.25], ["H", "8f", 0, 0.3129, 0.5011]], "relaxed_in": "r²SCAN", "starting_structure": "a calculated one from the Alexandria database"}, "values": {"sites": {"Ir": {"isomer_shift_mm_per_s": 0.3, "quadrupole_splitting_mm_per_s": 3.26, "Vzz_1e21_V_per_m2": 21.1, "asymmetry": 0.03, "Vzz_axis": "along a"}}}, "ground_state": {"method": "r²SCAN", "program": "dft", "energy_above_hull_meV_per_atom": 0, "magnetic_order": "none"}, "notes_on_the_results": {"notes": ["The parameters are for atoms at rest. Velocities are for the γ ray of 73 keV. The splitting has the sign of eQVzz, for the ground level's tabulated quadrupole moment Q of +751 mb (Stone, IAEA, INDC(NDS)-0833, 2021).", "By Löwdin's projections in the DFT code, Ir's d orbitals hold 8.05 electrons, and dxy + dx²−y² − (dxz + dyz)/2 − dz² is −0.16, with z along the axis of Vzz. These counts move charge from anions to cations, so they compare only between sites with like neighbours, and to about 0.03 electron. A positive imbalance makes Vzz more positive, but uneven p orbitals, which aren't counted, often outweigh it.", "The isomer shift is against Ir metal, from the density at the nucleus by a straight line that is fitted to the measured shifts of 7 sites. So few sites make the known error itself unsure, and five of them are complex ions, which we calculated in salts of our own choice."]}, "run_times": {"this_property": ["r²SCAN single point with electric field gradients (10 atoms, 3,900 k-points): 1.8 min on 4 vCPUs (Intel Xeon).", "r²SCAN single point with electric field gradients on a coarser k-mesh as a check (10 atoms, 1,920 k-points): 45 s on 4 vCPUs (Intel Xeon).", "r²SCAN single point (10 atoms, 864 k-points): 10 s on 4 vCPUs (AMD EPYC).", "Together these used 11 vCPU-minutes."]}}